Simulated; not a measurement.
{"series": "The A step (close-packed, with a square microfacet) on NiSi₂(111)", "what_changes": "the terraces' width", "about": "These values are gathered from the members' own records, and the series may have further members that aren't given here. A pair of members is compared in the methods that have both. The methods disagree on it if two put it in opposite orders, each by more than any stated margin, and it's otherwise too close to tell if one is within that margin. Signs are counted likewise. A percentage is null where the mean size is within the margin. Agreement between methods doesn't show that they're right.", "quantities": [{"quantity": "the step's energy, in meV/Å, with its lowest ending and the chemical potentials midway", "methods_and_checks": ["Single points in VASP on PBEsol's structures, each stretched to the method's own bulk lattice, at 0 K and with no reconstruction. The slabs are about 18 Å thick, with 0.3 eV of smearing. The method missed our check against 13 measured step energies: r²SCAN+rVV10 was within 20% on Cu, Ag, Pt and Pb, but far off on TiN(111) and Nb(110). Its dipoles were 28% and 76% under two measured ones."], "members": [{"member": "5.5 Å, on (113)", "r²SCAN+rVV10": 169.4, "PBEsol": 174.1, "RPBE": 127.6, "LDA": 184.2}, {"member": "8.8 Å, on (112)", "r²SCAN+rVV10": 207.2, "PBEsol": 211.3, "RPBE": 161.6, "LDA": 221.7}, {"member": "12.1 Å, on (335)", "r²SCAN+rVV10": 191.8, "PBEsol": 197.0, "RPBE": 147.9, "LDA": 207.1}, {"member": "15.4 Å, on (223)", "r²SCAN+rVV10": 188.6, "PBEsol": 194.7, "RPBE": 146.8, "LDA": 204.4}], "agreement": {"margin": 3.0, "all methods": {"on_each_member's_sign": {"agree": 4, "disagree": 0}, "on_each_pair's_order": {"agree": 5, "disagree": 0, "too_close_to_tell": 1}}, "PBEsol against r²SCAN+rVV10": {"on_each_member's_sign": {"agree": 4, "disagree": 0}, "on_each_pair's_order": {"agree": 5, "disagree": 0, "too_close_to_tell": 1}, "mean_difference": 5.02, "mean_absolute_difference_as_percent_of_the_mean_size": 2.7, "mean_absolute_difference_in_changes_between_members_as_percent_of_their_mean_size": 5.6}, "RPBE against r²SCAN+rVV10": {"on_each_member's_sign": {"agree": 4, "disagree": 0}, "on_each_pair's_order": {"agree": 5, "disagree": 0, "too_close_to_tell": 1}, "mean_difference": -43.3, "mean_absolute_difference_as_percent_of_the_mean_size": 22.9, "mean_absolute_difference_in_changes_between_members_as_percent_of_their_mean_size": 11.6}, "LDA against r²SCAN+rVV10": {"on_each_member's_sign": {"agree": 4, "disagree": 0}, "on_each_pair's_order": {"agree": 5, "disagree": 0, "too_close_to_tell": 1}, "mean_difference": 15.1, "mean_absolute_difference_as_percent_of_the_mean_size": 8.0, "mean_absolute_difference_in_changes_between_members_as_percent_of_their_mean_size": 3.8}}}, {"quantity": "the step's dipole, in debye for each period, with its lowest ending and the chemical potentials midway", "methods_and_checks": ["Single points in VASP on PBEsol's structures, each stretched to the method's own bulk lattice, at 0 K and with no reconstruction. The slabs are about 18 Å thick, with 0.3 eV of smearing. The method missed our check against 13 measured step energies: r²SCAN+rVV10 was within 20% on Cu, Ag, Pt and Pb, but far off on TiN(111) and Nb(110). Its dipoles were 28% and 76% under two measured ones."], "members": [{"member": "5.5 Å, on (113)", "r²SCAN+rVV10": -0.244, "PBEsol": -0.248, "RPBE": -0.194, "LDA": -0.273}, {"member": "8.8 Å, on (112)", "r²SCAN+rVV10": -0.272, "PBEsol": -0.271, "RPBE": -0.207, "LDA": -0.3}, {"member": "12.1 Å, on (335)", "r²SCAN+rVV10": -0.331, "PBEsol": -0.319, "RPBE": -0.246, "LDA": -0.352}, {"member": "15.4 Å, on (223)", "r²SCAN+rVV10": -0.327, "PBEsol": -0.32, "RPBE": -0.248, "LDA": -0.352}], "agreement": {"margin": 0.02, "all methods": {"on_each_member's_sign": {"agree": 4, "disagree": 0}, "on_each_pair's_order": {"agree": 4, "disagree": 0, "too_close_to_tell": 2}}, "PBEsol against r²SCAN+rVV10": {"on_each_member's_sign": {"agree": 4, "disagree": 0}, "on_each_pair's_order": {"agree": 5, "disagree": 0, "too_close_to_tell": 1}, "mean_difference": 0.004, "mean_absolute_difference_as_percent_of_the_mean_size": 2.0, "mean_absolute_difference_in_changes_between_members_as_percent_of_their_mean_size": 17.1}, "RPBE against r²SCAN+rVV10": {"on_each_member's_sign": {"agree": 4, "disagree": 0}, "on_each_pair's_order": {"agree": 4, "disagree": 0, "too_close_to_tell": 2}, "mean_difference": 0.0698, "mean_absolute_difference_as_percent_of_the_mean_size": 23.8, "mean_absolute_difference_in_changes_between_members_as_percent_of_their_mean_size": 37.7}, "LDA against r²SCAN+rVV10": {"on_each_member's_sign": {"agree": 4, "disagree": 0}, "on_each_pair's_order": {"agree": 5, "disagree": 0, "too_close_to_tell": 1}, "mean_difference": -0.0257, "mean_absolute_difference_as_percent_of_the_mean_size": 8.8, "mean_absolute_difference_in_changes_between_members_as_percent_of_their_mean_size": 8.5}}}]}